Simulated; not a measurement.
{"formula": "YCrWO6", "space_group": "P-31c", "property": "magnetocrystalline anisotropy and orbital moments", "method": {"name": "r²SCAN with spin–orbit coupling, in the projected form, by second variation", "program": "dft", "known_error": "On insulators with first-row d³ or high-spin d⁵ ions in our tests, it missed the measured anisotropy by up to 0.35 meV per magnetic atom. On eight of those in the DFT code, second variation missed by up to 0.13 meV, which was half of that crystal's measured value, and gave the wrong sign for one with a tiny anisotropy. r²SCAN has no unique form for spins that can tilt. On 60 random magnets with small cells, in the DFT code but with older PAW data and coarser k-meshes, the spin–orbit part in its multicollinear form, which we trust less, differed from the projected form's by a median of 21%, and had the other sign for 6. In the projected form, second variation came within 10% of self-consistent runs for 56 of the 58 of those that had both."}, "notes": ["These values belong to the calculated collinear order, which may well not be the real one, and another order would have others.", "The anisotropy is for 0 K, and includes the dipolar energy. We haven't tested the orbital moments against measurements.", "The remaining notes are on the crystal's structure and ground state.", "In our tests on oxides, the gap in r²SCAN with a U missed measured ones by 0.5 eV on average, and was about as often too wide as too narrow.", "With spin–orbit coupling a gap in r²SCAN+U is usually too narrow, so it needn't be nearer the real one than the gap without.", "r²SCAN+U can choose the wrong magnetic order, or give one to a crystal that really has none."], "caution": "Some of these results are doubtful; see the notes after them.", "structure": {"cell": {"a": 5.1, "c": 9.722}, "sites": [["Y", "2b", 0, 0, 0], ["Cr", "2c", "1/3", "2/3", 0.25], ["W", "2d", "2/3", "1/3", 0.25], ["O", "12i", 0.0096, 0.3655, 0.6404]], "relaxed_in": "r²SCAN+U (U = 1 eV on Cr and 3 eV on W)", "starting_structure": "a calculated one from the Open Quantum Materials Database"}, "values": {"anisotropy_constant_MJ_per_m3": 0.0038, "anisotropy_energy_meV_per_magnetic_atom": 0.0026, "easy_axis": "c", "direction_is_clear_of_the_known_error": false, "spin_magnetisation_T": 0.32, "orbital_moments_μB": {"spins along c": {"Cr": -0.024, "W": -0.005}, "spins along [1 −1 0]": {"Cr": -0.023, "W": -0.005}}}, "ground_state": {"method": "r²SCAN+U", "program": "dft", "energy_above_hull_meV_per_atom": 36, "magnetic_order": "ferromagnetic", "kind_of_order_is_decided_in_this_method": false}, "notes_on_the_results": {"notes": ["Spin–orbit coupling is added to the collinear state by second variation. In r²SCAN the spin moments within atomic spheres are Cr 2.39 μB. This calculation leaves out the U, so its moments and gap differ from the ground state's. Without spin–orbit coupling, and on a rough k-mesh, the gap is about 2.2 eV.", "The easy axis comes out as c. Spins at right angles to it, along [1 −1 0], cost 0.0026 meV per magnetic atom more, so K = 0.0038 MJ/m³. K is less than semilocal functionals usually miss by in an insulator, so which direction is easier isn't settled.", "In meV per magnetic atom, the energy along [1 −1 0] less that along c is made of +0.0071 from spin–orbit coupling in second variation and −0.0045 from the dipolar fields between the atoms (without a sample's shape). Half the change in each element's spin–orbit energy is Y +0.0003, Cr +0.0318, W −0.0257, O −0.0005. That splits what two elements cause together equally between them, and would add up to the first part if second order were exact.", "Orbital moments are means over a site's atoms, projected on orthogonalised (Löwdin) atomic orbitals, in second variation, and positive where parallel to the atom's spin.", "The anisotropy field 2|K|/M would be 0.0302 T and the hardness 0.22, but no field, magnetic hardness or energy product is given as a value, since K's sign isn't settled.", "The elements' parts nearly cancel, so second variation may be far off a self-consistent result.", "The dipolar part is summed over the spin density of the run without spin–orbit coupling. It leaves out each atom's field on itself, taking an atom to be all the points that lie nearest to it. With touching spheres as the atoms, it would be −0.0006 meV per magnetic atom, in place of −0.0045.", "In its projected form, r²SCAN sees the spin density only along the direction that is being tested, so a tilt of the spins away from that direction has no exchange field.", "The finest k-mesh has 384 points, with a smearing of 0.05 eV. The directions are compared by their free energies at that smearing. The PAW data and the cutoff, of 594 eV, are the defaults of the DFT code.", "The remaining notes are on the crystal's structure and ground state.", "The crystal lies 36 meV per atom above another structure of this formula, one from OQMD in space group Pna2_1.", "The magnetic order is undecided, since the lowest states are too close to rank with confidence.", "The gap depends on the order: in r²SCAN+U and on the same k-points, another state, with opposed spins and no net moment, has a gap that is 0.13 eV wider."]}, "run_times": {"this_property": ["r²SCAN single point (18 atoms, 48 k-points, spin-polarised): 19 s on 4 vCPUs (Intel Xeon).", "NumPy and SciPy, dipolar sum over the spin density: 17 s on 4 vCPUs (Intel Xeon).", "r²SCAN single point with force-theorem magnetic anisotropy, continued from the converged state (18 atoms, 48 k-points, 384-point k-mesh for the non-self-consistent bands, spin-polarised): 2.3 min on 4 vCPUs (Intel Xeon).", "Together these used 12 vCPU-minutes."]}}